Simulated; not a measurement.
{"formula": "LaFeSi2", "space_group": "Pnma", "property": "plasma frequency and Fermi velocity", "method": {"name": "r²SCAN", "program": "The DFT code and BoltzTraP2 26.3.1", "known_error": "In our tests on 28 metals, its plasma frequencies missed the measured ones by 13% in the median and were mostly too high, most of all in the magnets Fe and FeSn, at 1.7 and 2.6 times the measured."}, "notes": ["BoltzTraP2 interpolated the bands from 1363 irreducible k-points. The sums over the Fermi surface are at 300 K, without spin–orbit coupling. The plasma frequency is Drude's, unscreened. All electrons are taken to have one mean free path λ, which isn't calculated. Correlations that make electrons heavier are left out.", "These are the figures of the magnetic order that is given, and can change much with that order.", "The remaining notes are on the crystal's structure and ground state.", "r²SCAN puts the magnetic metals Cr, Fe and Co too low in energy beside many of their compounds, so one that has been made can seem unstable, most of all where that element is among its competing phases.", "r²SCAN can give a metal moments that are too large, or that the real one lacks, and can choose the wrong order."], "structure": {"cell": {"a": 7.261, "b": 3.95, "c": 10.43}, "sites": [["La", "4c", 0.1444, 0.25, 0.1268], ["Fe", "4c", 0.5018, 0.25, 0.8879], ["Si", "4c", 0.1871, 0.25, 0.4265], ["Si", "4c", 0.177, 0.25, 0.8182]], "relaxed_in": "r²SCAN", "starting_structure": "a calculated one from the Alexandria database"}, "values": {"plasma_frequency_eV": 2.27, "rms_fermi_velocity_1e5_m_per_s": 2.8, "resistivity_times_mean_free_path_1e-16_ohm_m2": 28.6, "lowest_plasma_frequency_eV": 1.57, "highest_plasma_frequency_eV": 2.91, "resistivity_times_mean_free_path_along_best_axis_1e-16_ohm_m2": 18.8, "resistivity_times_mean_free_path_along_worst_axis_1e-16_ohm_m2": 54.8}, "ground_state": {"method": "r²SCAN", "program": "dft", "energy_above_hull_meV_per_atom": 35, "magnetic_order": "antiferromagnetic"}, "notes_on_the_results": {"notes": ["The plasma frequency is 2.91 eV along b, 2.13 along a and 1.57 along c, with a root mean square of 2.27. On their own k-mesh, these sums have 0.47 states per eV and atom at the Fermi level.", "The resistivity times λ is 18.8 × 10⁻¹⁶ Ω m² along b, 29.9 along a and 54.8 along c, with a harmonic mean of 28.6.", "The remaining notes are on the crystal's structure and ground state.", "Another structure of this formula, one from the Materials Project in space group Cmcm, lies 31 meV per atom below the crystal."]}, "run_times": {"this_property": ["r²SCAN single point with band energies, 9 runs (16 atoms, 320 k-points, spin-polarised): from 32 s (bands at 320 k-points) to 1.8 min (bands at 495 k-points) on 16 vCPUs, summing to 9.6 min.", "BoltzTraP2, band interpolation and Boltzmann transport, 4 runs (16 atoms, 16 bands): from 5 s (80 irreducible k-points) to 10 s (1,363 irreducible k-points) on 4 vCPUs (Intel Xeon), summing to 25 s.", "Together these used 2.6 vCPU-hours."]}}